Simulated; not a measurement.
{"formula": "Sn2PO4", "space_group": "C2", "property": "phonon spectrum", "method": {"name": "harmonic phonons by finite displacements in r²SCAN+rVV10", "program": "Our DFT code for the forces and phonopy 4.13 for the interpolation, with our own scripts for the force constants and sums", "known_error": "In our tests of r²SCAN, 11 of 136 crystals with a measured structure had an imaginary mode, and in 7 crystals whose lowest mode was at 20i to 73i cm⁻¹, VASP's lay within 9 cm⁻¹ of it."}, "notes": ["The force constants are from frozen waves at 6 distinct wavevectors, on a superlattice that is at least 9 Å across.", "The electrons are smeared by 0.15 eV, which weakens any anomaly that comes from the Fermi surface.", "The zone's boundary is listed only where a wave doubles the cell.", "In a metal an imaginary mode can depend on the functional: in our test on a compound without moments, one of about 70i cm⁻¹ in r²SCAN was a real 75 in PBEsol.", "The k-points can move a metal's low modes far: in our tests a denser mesh raised one by half in one metal, and made a large imaginary one real in another.", "The dispersion's lines are in the reciprocal axes of the conventional cell, and run from Γ up to the wave that doubles the primitive cell. A point with * is interpolated, which is least sure for the lowest branches, and can make a real mode imaginary. On a superlattice under 10 Å across, a low mode with * can be off by half or more, as one was in our test of HfVGe. A mode with * that lies below the lowest calculated one may be the interpolation's own error.", "A negative frequency is an imaginary one.", "Wavevectors q are in the reciprocal axes of the conventional cell.", "The values leave out spin–orbit coupling."], "caution": "Some of these results are doubtful; see the notes after them.", "values": {"has_imaginary_modes": true, "most_imaginary_frequency_cm-1": -56, "most_imaginary_at": "q = (0, 0, 1/2)", "highest_frequency_cm-1": 1028, "optical_frequencies_at_gamma_cm-1": [69, 102, 117, 123, 157, 186, 250, 265, 365, 369, 482, 519, 581, 582, 949, 982, 989, 1007], "frequencies_at_zone_boundary_cm-1": {"q = (0, 0, 1/2)": [-56, -38, 33, 56, 104, 110, 122, 152, 163, 242, 268, 359, 361, 478, 520, 581, 594, 948, 982, 991, 1028], "q = (1/2, 1/2, 1/2)": [-36, 29, 60, 80, 111, 120, 132, 146, 160, 245, 275, 358, 361, 480, 519, 586, 592, 953, 983, 1004, 1024], "q = (1, 0, 1/2)": [10, 63, 74, 83, 93, 120, 144, 146, 178, 254, 268, 358, 363, 479, 516, 592, 593, 948, 992, 1007, 1017], "q = (1/2, 1/2, 0)": [31, 54, 60, 80, 110, 123, 133, 160, 190, 250, 284, 345, 361, 468, 518, 586, 593, 953, 979, 1007, 1018], "q = (1, 0, 0)": [32, 57, 66, 80, 90, 110, 144, 172, 186, 254, 259, 365, 370, 480, 514, 585, 590, 948, 989, 1009, 1013]}, "dispersion_cm-1": {"(ζ, 0, 0)": {"ζ = 0": [0, 0, 0, 69, 102, 117, 123, 157, 186, 250, 265, 365, 369, 482, 519, 581, 582, 949, 982, 989, 1007], "ζ = 1/12*": [-14, 9, 23, 68, 103, 116, 124, 158, 186, 250, 266, 365, 368, 481, 519, 581, 583, 949, 982, 989, 1008], "ζ = 1/4*": [-7, 28, 50, 67, 105, 113, 127, 162, 188, 253, 269, 361, 364, 477, 518, 582, 587, 947, 984, 992, 1010], "ζ = 1/2*": [19, 35, 58, 82, 109, 112, 136, 168, 191, 257, 270, 355, 361, 472, 516, 584, 593, 945, 990, 997, 1013], "ζ = 3/4*": [30, 36, 66, 85, 105, 112, 140, 171, 188, 257, 261, 360, 366, 476, 515, 584, 593, 947, 992, 1005, 1012], "ζ = 1": [32, 57, 66, 80, 90, 110, 144, 172, 186, 254, 259, 365, 370, 480, 514, 585, 590, 948, 989, 1009, 1013]}, "(0, ζ, 0)": {"ζ = 0": [0, 0, 0, 69, 102, 117, 123, 157, 186, 250, 265, 365, 369, 482, 519, 581, 582, 949, 982, 989, 1007], "ζ = 1/4*": [-22, 16, 28, 76, 108, 117, 127, 154, 187, 250, 270, 362, 365, 479, 519, 581, 585, 952, 982, 995, 1009], "ζ = 1/3*": [-22, 22, 36, 78, 108, 112, 136, 152, 187, 250, 273, 359, 366, 478, 518, 582, 587, 954, 983, 999, 1010], "ζ = 1/2*": [-12, 36, 49, 79, 102, 109, 148, 152, 187, 250, 274, 356, 366, 477, 517, 583, 589, 955, 985, 1005, 1011], "ζ = 3/4*": [26, 52, 61, 78, 91, 110, 145, 168, 186, 255, 264, 361, 368, 478, 515, 587, 587, 952, 988, 1009, 1012], "ζ = 1": [32, 57, 66, 80, 90, 110, 144, 172, 186, 254, 259, 365, 370, 480, 514, 585, 590, 948, 989, 1009, 1013]}, "(0, 0, ζ)": {"ζ = 0": [0, 0, 0, 69, 102, 117, 123, 157, 186, 250, 265, 365, 369, 482, 519, 581, 582, 949, 982, 989, 1007], "ζ = 1/8*": [-37, 16, 28, 66, 102, 116, 122, 158, 182, 249, 266, 364, 367, 481, 519, 581, 584, 949, 982, 989, 1010], "ζ = 1/4*": [-52, 29, 29, 57, 103, 115, 121, 158, 172, 246, 266, 362, 364, 480, 520, 581, 588, 948, 983, 990, 1017], "ζ = 3/8*": [-58, -15, 33, 53, 103, 112, 121, 155, 165, 244, 267, 360, 362, 479, 520, 581, 592, 948, 982, 991, 1025], "ζ = 1/2": [-56, -38, 33, 56, 104, 110, 122, 152, 163, 242, 268, 359, 361, 478, 520, 581, 594, 948, 982, 991, 1028]}}, "density_of_states": {"bin_width_cm-1": 100, "percent_of_modes": [16, 23, 10, 10, 5, 14, 0, 0, 0, 11, 8], "percent_imaginary": 3.7}, "mean_frequency_cm-1": null, "zero_point_energy_meV_per_atom": null, "vibrational_entropy_J_per_K_mol_atoms": null, "isochoric_heat_capacity_J_per_K_mol_atoms": null}, "structure": {"cell": {"a": 7.443, "b": 6.474, "c": 6.028, "beta": 120.15}, "sites": [["Sn", "4c", 0.0009, 0, 0.7544], ["P", "2a", 0, 0.5476, 0], ["O", "4c", 0.071, 0.6822, 0.2413], ["O", "4c", 0.182, 0.4063, 0.0437]], "relaxed_in": "r²SCAN+rVV10", "starting_structure": "a calculated one from the Alexandria database"}, "ground_state": {"method": "r²SCAN+rVV10", "program": "our DFT code", "energy_above_hull_meV_per_atom": 98, "magnetic_order": "none"}, "notes_on_the_results": {"notes": ["The imaginary modes weren't calculated again with more k-points, although too few can make one where the bands are steep.", "There are imaginary modes at 2 of the 6 wavevectors that were calculated. The lowest calculated mode is 56i cm⁻¹ at q = (0, 0, 1/2). It has 70% of its kinetic energy on Sn and 24% on O. O moves furthest. So the crystal, as calculated, would distort at 0 K, unless zero-point motion prevents it. Heat can make such a structure stable, which harmonic phonons can't show.", "The sums over the modes don't count as values, since they need every mode to be real. With every imaginary mode, which is 3.7% of all, taken as a real one of the same size, the sums over the zone give a mean frequency of 393 cm⁻¹, a zero-point energy of 73.1 meV per atom, and at 298 K an entropy of 25.7 and a heat capacity of 18.1 J/(K·mol of atoms). The lowest gap in the spectrum runs from 191 to 241 cm⁻¹.", "It's calculated as a metal, without LO–TO splitting, so if the real crystal has a gap, the top of each band of modes may be too low."]}, "run_times": {"this_property": ["Our DFT code, r²SCAN+rVV10 single point, 98 runs: from 10 s (7 atoms, 768 k-points) to 57 s (14 atoms, 384 k-points) on 16 vCPUs, summing to 53 min.", "phonopy, phonon spectrum and thermal properties from given force constants (7 atoms): 1 s on 4 vCPUs (AMD EPYC).", "phonopy, phonon density of states from given force constants (7 atoms): 2 s on 4 vCPUs (AMD EPYC).", "phonopy, phonon dispersion from given force constants (7 atoms): 1 s on 4 vCPUs (Intel Xeon).", "Together these used 14 vCPU-hours."]}}